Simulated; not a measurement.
{"formula": "NbPdGa", "space_group": "P6_3/mmc", "property": "optical response and colour of a metal", "method": {"name": "r²SCAN", "program": "dft", "known_error": "In our tests on 21 metals, its reflectance near 633 nm missed the measured one by 4 percentage points in the median, but by 19 to 28 in copper, TiN and AuAl₂, and in an earlier test by 38 in VN."}, "notes": ["The spectrum is that of independent particles, without local fields or spin–orbit coupling. The free electrons' damping isn't calculated, but taken as 0.1 eV. The transitions between bands are smeared by 0.1 eV, and their lifetimes, which would smooth peaks and dips, are left out.", "A reflectance is a flat surface's at normal incidence, and the colour is that of its mirror reflection in daylight. They and ε are means over polarisations. The film is free-standing and has that mean ε, and the sunlight is AM1.5G. The sphere is far smaller than the wavelength, and a value for a range is a mean over photon energy.", "The lowest plasmon is taken as the first energy at which ε₁ rises through zero with an ε₂ under 2, or under 5 if that zero is sharp. The strongest peak of energy loss can lie far higher. Over 8 eV ε₁ often grazes zero, so the plasmon can be many eV wide, and another zero could have counted. Its energy hasn't been tested against measurement."], "structure": {"cell": {"a": 4.44, "c": 5.502}, "sites": [["Nb", "2a", 0, 0, 0], ["Pd", "2c", "1/3", "2/3", 0.25], ["Ga", "2d", "1/3", "2/3", 0.75]], "relaxed_in": "r²SCAN", "starting_structure": "a calculated one from the Alexandria database"}, "values": {"unscreened_plasma_energy_of_free_electrons_eV": 5.17, "least_unscreened_plasma_energy_over_polarisations_eV": 3.52, "polarisation_of_plasmon_and_onset": "along c", "lowest_plasmon_eV": 16.72, "interband_onset_eV": null, "reflectance_percent": {"450 nm": 52, "550 nm": 58, "633 nm": 60, "650 nm": 60}, "permittivity_at_633_nm": {"ε1": -0.43, "ε2": 25}, "interband_ε2": {"0.5 eV": 63, "0.75 eV": 33, "1 eV": 27, "1.25 eV": 32, "1.5 eV": 25, "2 eV": 25, "3 eV": 12, "5 eV": 11}, "plasmonic_quality_−ε1/ε2_at_633_nm": 0.02, "colour_CIELAB": {"L*": 81, "a*": 0, "b*": 6, "C*": 6}, "sunlight_absorbed_by_an_opaque_piece_percent": 39, "daylight_through_a_10_nm_film_percent": 22, "width_of_hyperbolic_range_eV": 0.0, "absorption_of_a_small_sphere_in_water_um2_per_um3": {"400 to 700 nm": 14, "700 to 1350 nm": 4.1}, "mean_interband_ε2_from_800_to_2500_nm": 33}, "ground_state": {"method": "r²SCAN", "program": "dft", "energy_above_hull_meV_per_atom": 72, "magnetic_order": "none"}, "notes_on_the_results": {"notes": ["The free electrons' plasma energy is 5.17 eV (3.5 across c and 7.4 along c). The plasmon is given for light polarised along c, where the crystal conducts best. That polarisation's ε₁ first rises through zero at 3.77 eV, but with an ε₂ of 6.7 that is too damped to count as a plasmon. The lowest zero that is sharp, or has little loss, is the plasmon at 16.72 eV.", "Up to 8 eV, the mean ε₂ of the transitions between bands has a local peak of 15 at 4.3 eV. For light polarised along c, the ε₂ of the transitions between bands is already over 1 at 0.3 eV, the lowest energy that is looked at, so no onset is given. A clear window, in which it stays under 1 just above the plasmon, is looked for only where the plasmon lies under 5 eV.", "At 633 nm, by axis, ε is 6.6 + 27i across c and −15 + 21i along c. Depending on the polarisation, it reflects 55% across c and 70% along c, a contrast of 15 points.", "Between 0.5 and 5 eV, a small sphere of it in water absorbs with its most prominent peak at 3.68 eV, where its cross-section for each volume is 36 μm² per μm³ and ε is −0.99 + 6.6i for the polarisation that absorbs most. By 5 eV that cross-section has risen further, to 45. The sphere's plasmon needs ε₁ near −3.5 and a small ε₂.", "From 2.26 eV to 3.76 eV, ε₁ is negative for one polarisation and positive for another, and that is the widest of several such stretches. But to count as hyperbolic it has to be larger in size than ε₂ in both, and no such range is 0.05 eV wide. Within that stretch it comes nearest at 3.32 eV, where ε is 3.7 + 14i across c and −4.9 + 6.6i along c."]}, "run_times": {"this_property": ["r²SCAN single point with independent-particle optics (6 atoms, 800 k-points, 94 bands, k·p interpolation between the k-points): 57 s on 4 vCPUs (AMD EPYC)."]}}